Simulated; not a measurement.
{"formula": "Fe5Te4", "space_group": "C2/m", "property": "plasma frequency and Fermi velocity", "method": {"name": "r²SCAN", "program": "The DFT code and BoltzTraP2 26.3.1", "known_error": "In our tests on 28 metals, its plasma frequencies missed the measured ones by 13% in the median and were mostly too high, most of all in the magnets Fe and FeSn, at 1.7 and 2.6 times the measured."}, "notes": ["BoltzTraP2 interpolated the bands from 1150 irreducible k-points. The sums over the Fermi surface are at 300 K, without spin–orbit coupling. The plasma frequency is Drude's, unscreened. All electrons are taken to have one mean free path λ, which isn't calculated. Correlations that make electrons heavier are left out.", "These are the figures of the magnetic order that is given, and can change much with that order.", "The remaining notes are on the crystal's structure and ground state.", "r²SCAN can give a metal moments that are too large, or that the real one lacks, and can choose the wrong order.", "r²SCAN puts the magnetic metals Cr, Fe and Co too low in energy beside many of their compounds, so this crystal's energy above the hull may be too high."], "structure": {"cell": {"a": 13.273, "b": 4.034, "c": 9.403, "beta": 133.79}, "sites": [["Fe", "2a", 0, 0, 0], ["Fe", "4i", 0.337, 0, 0.7409], ["Fe", "4i", 0.4136, 0, 0.0614], ["Te", "4i", 0.0718, 0, 0.3491], ["Te", "4i", 0.2739, 0, 0.1992]], "relaxed_in": "r²SCAN", "starting_structure": "a calculated one from the Alexandria database"}, "values": {"plasma_frequency_eV": 1.97, "rms_fermi_velocity_1e5_m_per_s": 2.83, "resistivity_times_mean_free_path_1e-16_ohm_m2": 38.5, "lowest_plasma_frequency_eV": 1.67, "highest_plasma_frequency_eV": 2.39, "resistivity_times_mean_free_path_along_best_axis_1e-16_ohm_m2": 27.8, "resistivity_times_mean_free_path_along_worst_axis_1e-16_ohm_m2": 51.4}, "ground_state": {"method": "r²SCAN", "program": "dft", "energy_above_hull_meV_per_atom": 51, "magnetic_order": "antiferromagnetic"}, "notes_on_the_results": {"notes": ["The plasma frequency is 2.39 eV along b, 1.75 at 20° from the normal to the bc plane and 1.67 at 20° from c, with a root mean square of 1.97. On their own k-mesh, these sums have 0.37 states per eV and atom at the Fermi level.", "The resistivity times λ is 27.8 × 10⁻¹⁶ Ω m² along b, 44.4 at 22° from the normal to the ab plane and 51.4 at 3° from [10−1], with a harmonic mean of 38.5."]}, "run_times": {"this_property": ["r²SCAN single point with band energies, 10 runs (18 atoms, 270 k-points, spin-polarised): from 54 s (bands at 65 k-points) to 2.5 min (bands at 383 k-points) on 16 vCPUs (AMD EPYC), summing to 19 min.", "BoltzTraP2, band interpolation and Boltzmann transport, 4 runs (18 atoms, 18 bands): from 3 s (65 irreducible k-points) to 9 s (1,150 irreducible k-points) on 4 vCPUs (AMD EPYC), summing to 20 s.", "Together these used 5.1 vCPU-hours."]}}